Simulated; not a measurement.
{"formula": "YMnO3", "space_group": "P6_3/mmc", "property": "electronic permittivity and Born charges", "method": {"name": "HSE06 perturbation theory, with the ions held, on the structure from r²SCAN+U (U = 1.7 eV on Mn), in its magnetic order and averaged over that order's domains", "program": "dft", "known_error": "In our tests of HSE06 on 15 magnetic insulators, beside four in which it gave no value or didn't finish, the electronic permittivity was typically 6% from the measured one, and no crystal's mean error was much over 10%, except in two compounds of Eu, whose values were 20 and 51% too high."}, "notes": ["The indices and the reflectance, at normal incidence, hold well below the gap and above the vibrations, and the polarisability is by Clausius and Mossotti's relation. A single permittivity is a mean over directions, and the single index and the reflectance follow from the mean electronic permittivity. The principal indices are listed lowest first, and the birefringence is their spread.", "Tensors have x along a and y in the plane of a and b, and a Born tensor is that of the atom at its site's listed position, with a row for each direction of the field. An element's sites are numbered in the structure's order.", "The structure's stability wasn't tested in HSE06.", "The remaining notes are on the crystal's structure and ground state.", "A real form can lie above another if it is made at high pressure or temperature. DFT can also misrank two forms, as r²SCAN puts rutile above anatase, and hcp Co above bcc.", "In our tests on oxides, the gap in r²SCAN with a U missed measured ones by 0.5 eV on average, and was about as often too wide as too narrow.", "r²SCAN+U can choose the wrong magnetic order, or give one to a crystal that really has none."], "caution": "Some of these results are doubtful; see the notes after them.", "values": {"electronic_permittivity": 4.56, "refractive_index": 2.13, "principal_refractive_indices": [2.129, 2.129, 2.146], "birefringence": 0.016, "reflectance_below_the_gap": 0.131, "electronic_polarisability_Å3_per_formula_unit": 8.1, "electronic_permittivity_tensor": [[4.53, 0, 0], [0, 4.53, 0], [0, 0, 4.6]], "born_charges_e": [{"site": "Y", "mean": 3.94, "tensor": [[3.89, 0, 0], [0, 3.89, 0], [0, 0, 4.03]]}, {"site": "Mn", "mean": 3.59, "tensor": [[3.35, 0, 0], [0, 3.35, 0], [0, 0, 4.08]]}, {"site": "O1", "mean": -2.61, "tensor": [[-3.19, 0, 0], [0, -3.19, 0], [0, 0, -1.45]]}, {"site": "O2", "mean": -2.46, "tensor": [[-2.03, 0, 0], [0, -2.03, 0], [0, 0, -3.33]]}]}, "measured": ["Measured on YMnO3 (hexagonal, P63cm): refractive index 4 (far infrared, 15 to 50 cm-1, far-infrared transmission)."], "structure": {"cell": {"a": 3.582, "c": 11.252}, "sites": [["Y", "2a", 0, 0, 0], ["Mn", "2c", "1/3", "2/3", 0.25], ["O", "2b", 0, 0, 0.25], ["O", "4f", "1/3", "2/3", 0.0846]], "relaxed_in": "r²SCAN+U (U = 1.7 eV on Mn)", "starting_structure": "a calculated one from the Materials Project"}, "ground_state": {"method": "r²SCAN+U", "program": "dft", "energy_above_hull_meV_per_atom": 22, "magnetic_order": "antiferromagnetic"}, "notes_on_the_results": {"notes": ["Where the gap without exact exchange is narrow or closed, as it is here, HSE06's electronic permittivity can be far off.", "The remaining notes are on the crystal's structure and ground state.", "The crystal lies 22 meV per atom above another structure of this formula, a measured one (COD 2011820) in space group P6_3cm.", "In its magnetic order, a distortion strains the crystal by up to 0.3%, which is averaged out in the structure that is given."]}, "run_times": {"this_property": ["HSE06 single point (20 atoms, 30 k-points, spin-polarised): 2.5 min on 16 vCPUs (Intel Xeon).", "HSE06 DFPT permittivity and Born charges with their ground state (20 atoms, 30 k-points, further k-points of its own for the field's response, spin-polarised): 12 min on 32 vCPUs (AMD EPYC).", "Together these used 6.9 vCPU-hours."]}}